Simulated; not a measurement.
{"formula": "Rb2GeVF6", "space_group": "Fm-3m", "property": "relaxed structure and formation energy", "method": {"name": "r²SCAN+U (U = 1 eV on V)", "program": "dft", "known_error": "On oxides and halides with a U in our tests, it missed measured formation enthalpies by 0.03 eV per atom and volumes by 1% on average. Its competing phases and elements may have used any of our builds. Put on one zero, their energies agreed within 0.13 meV per atom in nine of ten, but about one magnetic run in fifty ended in another state."}, "notes": ["A learned potential took the relaxation's first steps, and DFT finished it. No distortion of lower symmetry was looked for, except any that an order of spins or orbitals brings, so the crystal may be unstable against one.", "The hull is built from a list of measured and predicted phases of these elements, in the same method. Most of those were relaxed by a learned potential and then loosely by DFT, which in a few left the potential's cell as it was.", "The energies of the metals with a U, and of O₂, F₂ and Cl₂, each have a shift that is fitted to measured formation enthalpies.", "In our tests on fluorides of Cr and Co, the method favoured the metal's higher valence by about 0.2 eV per metal atom, which bears on the energy above the hull.", "Our list of phases has no other structure of this formula, so none was compared.", "In our tests on five chlorides and bromides, the gap in r²SCAN with a U was up to 1.5 eV too narrow. We have tested no fluoride, whose gap may be several eV too narrow.", "r²SCAN+U can choose the wrong magnetic order, or give one to a crystal that really has none."], "caution": "Some of these results are doubtful; see the notes after them.", "values": {"formation_energy_eV_per_atom": -2.748, "energy_above_hull_meV_per_atom": 171, "band_gap_eV": 2.59, "gap_is_direct": false, "least_direct_gap_eV": 2.65, "density_g_per_cm3": 4.25, "volume_Å3_per_atom": 15.97, "magnetic_order": "ferromagnetic", "kind_of_order_is_decided_in_this_method": false, "net_moment_μB_per_formula_unit": 3.0, "dimensions_of_bonding": 3, "is_polar": false, "nearest_neighbours_Å": {"V–F": 2.09, "Ge–F": 2.22, "Rb–F": 3.05}, "neighbours": {"Rb": "12 F at 3.05 Å [RbF₁₂ cuboctahedron]", "Ge": "6 F at 2.22 Å [GeF₆ octahedron]", "V": "6 F at 2.09 Å [VF₆ octahedron]", "F": "1 V at 2.09 Å, 1 Ge at 2.22 Å (V–F–Ge 180°) and 4 Rb at 3.05 Å"}, "shortest_distances_of_other_pairs_Å": {"Rb–Ge": 3.73, "Rb–V": 3.73}, "lowest_mixture_of_other_formulas": [{"formula": "Rb2VF5", "space_group": "P4/mmm", "share_of_atoms": 0.4, "formation_energy_eV_per_atom": -3.19, "structure_is_by_analogy": true}, {"formula": "RbVF4", "space_group": "Pbcm", "share_of_atoms": 0.3, "formation_energy_eV_per_atom": -3.214, "structure_is_by_analogy": true}, {"formula": "Rb2GeF6", "space_group": "P-3m1", "share_of_atoms": 0.225, "formation_energy_eV_per_atom": -3.017, "structure_is_from": "the Materials Project"}, {"formula": "Ge", "share_of_atoms": 0.075}], "energy_above_that_mixture_meV_per_atom": 171}, "structure": {"cell": {"a": 8.611}, "sites": [["Rb", "8c", 0.25, 0.25, 0.25], ["Ge", "4a", 0, 0, 0], ["V", "4b", 0.5, 0.5, 0.5], ["F", "24e", 0.2577, 0, 0]], "relaxed_in": "r²SCAN+U (U = 1 eV on V)", "before_relaxation": {"source": "a calculated one from the Alexandria database", "space_group": "Fm-3m", "cell": {"a": 8.757}, "sites": [["Rb", "8c", 0.25, 0.25, 0.25], ["Ge", "4a", 0, 0, 0], ["V", "4b", 0.5, 0.5, 0.5], ["F", "24e", 0.2566, 0, 0]]}}, "notes_on_the_results": {"notes": ["Another state ties with parallel spins, which are shown by convention.", "The lowest orders that were compared lie within 1 meV per magnetic atom of each other, so in this method the crystal would order only below about 10 K, if at all, unless other pairs of spins couple more strongly.", "Through its 6 F, Ge shares corners with 6 V. Through its 6 F, V shares corners with 6 Ge. That count leaves out Rb.", "The formation energy is relative to bcc Rb, diamond Ge, V's fitted energy and F₂'s fitted energy.", "The magnetic order is undecided, since the lowest states are too close to rank with confidence.", "The gap depends on the order: in r²SCAN+U and on the same k-points, another state, with opposed spins and no net moment, has a gap that is 0.13 eV wider.", "Occupations of the d shells' natural orbitals, out of 1 for each spin, with U = 1 eV on V: V, majority 0.99 × 3, 0.11 × 2 and minority 0.10 × 2, 0.04 × 3.", "The band gap is indirect, from X to a point near k = (0.47, 0, 0). Both edges of the gap belong to the majority spin. The least direct gap within one spin lies at a point near k = (0.47, 0, 0). Here k is in the reciprocal axes of the conventional cell."]}, "run_times": {"relaxation_and_ground_state": ["The learned potential PET-OMat, first guess at the structure, which DFT may not use (10 atoms): 9 s on 4 vCPUs (Intel Xeon).", "r²SCAN+U single point, 5 runs (spin-polarised): from 8 s (10 atoms, 4×4×4 k-mesh, light settings) to 16 s (20 atoms, 32 k-points, light settings) on 4 vCPUs (Intel Xeon), summing to 59 s.", "r²SCAN+U single point (20 atoms, 108 k-points, spin-polarised): 12 s on 16 vCPUs (Intel Xeon).", "r²SCAN+U relaxation (10 atoms, 4×4×4 k-mesh, spin-polarised, 5 steps): 16 s on 4 vCPUs (Intel Xeon).", "r²SCAN+U single point (10 atoms, 4×4×4 k-mesh, light settings): 8 s on 4 vCPUs (Intel Xeon).", "r²SCAN+U single point with band energies, 3 runs (10 atoms, 6×6×6 k-mesh, spin-polarised): from 8 s (bands at 31 k-points) to 22 s (bands at 17 k-points) on 4 vCPUs, summing to 45 s.", "Together these used 12 vCPU-minutes."]}}